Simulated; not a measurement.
{"formula": "BaNiF5", "space_group": "Immm", "property": "magnetic ground state among collinear orders", "method": {"name": "r²SCAN+U (U = 2.4 eV on Ni)", "program": "dft", "known_error": "On oxides and halides with a U in our tests, it told rightly whether a magnet has a net moment or is an antiferromagnet in 158 of 184, missed measured ordered moments by 0.3 μB on average, and gave an order to 10 of 11 that really have none. Its competing phases and elements may have used any of our builds. Put on one zero, their energies agreed within 0.13 meV per atom in nine of ten, but about one magnetic run in fifty ended in another state."}, "notes": ["The moments are spins alone, and a site's is that within a sphere whose radius is about 0.4 of its atom's shortest bond.", "In our tests on five chlorides and bromides, the gap in r²SCAN with a U was up to 1.5 eV too narrow. We have tested no fluoride, whose gap may be several eV too narrow."], "caution": "Some of these results are doubtful; see the notes after them.", "structure": {"cell": {"a": 4.229, "b": 5.555, "c": 8.004}, "sites": [["Ba", "2a", 0, 0, 0], ["Ni", "2c", 0.5, 0.5, 0], ["F", "2d", 0.5, 0, 0.5], ["F", "8l", 0, 0.2355, 0.3472]], "relaxed_in": "r²SCAN+U (U = 2.4 eV on Ni)", "starting_structure": "a calculated one from the Alexandria database"}, "values": {"magnetic_order": "antiferromagnetic", "kind_of_order_is_decided_in_this_method": true, "net_moment_μB_per_formula_unit": 0.0, "site_moments_μB": {"Ni": [0.91, -0.91]}, "list_of_orders": [{"order": "the ground state's order (spins opposed in all of the Ni–Ni pairs at 4.26 Å, half at 5.30 Å and none at 5.54 Å)", "energy_meV_per_magnetic_atom": -53}, {"order": "spins opposed in half of the Ni–Ni pairs at 4.26 Å, 3/4 at 5.30 Å and none at 5.54 Å", "energy_meV_per_magnetic_atom": -27}, {"order": "spins opposed in half of the Ni–Ni pairs at 4.26 Å, 1/4 at 5.30 Å and none at 5.54 Å", "energy_meV_per_magnetic_atom": -27}, {"order": "spins opposed in none of the Ni–Ni pairs at 4.26 Å, all at 5.30 Å and none at 5.54 Å", "energy_meV_per_magnetic_atom": -0.2}, {"order": "parallel spins", "energy_meV_per_magnetic_atom": 0}]}, "ground_state": {"method": "r²SCAN+U", "program": "dft", "energy_above_hull_meV_per_atom": 31}, "notes_on_the_results": {"notes": ["By their coarse meshes of k-points, the list's energies can be several meV off.", "The crystal's relaxation moved far from the starting structure.", "The crystal's relaxation began in space group C2/c with 14 atoms in the primitive cell, and ended within 0.03 Å of the higher symmetry of space group Immm.", "The crystal lies 31 meV per atom above another structure of this formula, one built by analogy with a form of BaMnF₅, in space group P2_12_12_1.", "Spins are opposed in all of the Ni–Ni pairs at 4.23 Å and in half at 5.31 Å. The spins form alternating (1 0 −1) layers, 3.7 Å apart. The pairs that F bridges at over 140° are Ni–F–Ni at 4.23 Å (180°), all opposed.", "This is the lowest state found from 15 collinear starts. The list's distances and energies, per Ni, are from rougher runs with fewer k-points, on the structure relaxed from parallel spins. With the two compared states relaxed and with the full k-points, this state lies 54 meV per Ni below parallel spins. The list leaves out further states, from +577 up.", "The electrons with a U may settle in several states, and this is the lowest that a search found in this cell. A run that starts from free atoms' orbitals, with high parallel spins, ends instead in another insulating state with moments of 2.2 μB. That lies 44 meV per atom above the lowest state that a search of the orbitals finds, with both on a starting guess that a learned potential had relaxed and DFT hadn't."]}}